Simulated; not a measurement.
{"formula": "BaHAsO4·H2O", "space_group": "Pbca", "property": "refractive index and optical absorption", "method": {"name": "r²SCAN by independent particles, moved to HSE06's gap, without excitons, local fields, phonons or spin–orbit coupling", "program": "dft", "known_error": "In our tests on 54 crystals with direct gaps over 1.2 eV, it missed the refractive index measured below the gap by 3% on average, while Abbe numbers were about a quarter too high, and absorption near the edge was often only half the measured."}, "notes": ["The onsets share the error of HSE06's gap. In our tests on 19 crystals other than halides to which it gave over 6 eV, HSE06 missed the measured gap, mostly an edge of absorption, by 0.65 eV on average, and was usually too narrow.", "The remaining notes are on the crystal's structure and ground state.", "The gap in r²SCAN is typically 20 to 30% too narrow, by our tests."], "values": {"refractive_index_at_long_wavelengths": 1.64, "electronic_permittivity": 2.69, "refractive_index_at_589_nm": 1.66, "refractive_index_at_589_nm_by_polarisation": {"along a": 1.65, "along b": 1.66, "along c": 1.66}, "birefringence_at_long_wavelengths": 0.013, "birefringence_at_589_nm": 0.013, "abbe_number": 61, "onset_of_direct_absorption_at_1_per_μm_eV": 6.59, "onset_above_band_gap_eV": 0.43, "onset_of_direct_absorption_at_10_per_μm_eV": 7.23, "direct_absorption_at_589_nm_per_μm": 0, "efficiency_of_an_ideal_solar_cell_0.5_μm_thick_by_direct_absorption_percent": 0.0}, "measured": ["Measured on BaHAsO4(H2O) (phase not stated): refractive index 1.635 (at 589 nm, single value listed).", "Measured on BaHAsO4(H2O)1 (phase not stated): refractive index 1.635 (at 589 nm).", "Measured on BaHAsO4(H2O) (phase not stated): refractive index 1.635 (single value)."], "structure": {"cell": {"a": 7.812, "b": 8.729, "c": 14.625}, "sites": [["Ba", "8c", 0.1382, 0.1847, 0.0826], ["H", "8c", 0.0472, 0.6745, 0.6329], ["H", "8c", 0.0951, 0.5992, 0.7277], ["H", "8c", 0.2254, 0.7452, 0.8081], ["As", "8c", 0.1512, 0.0602, 0.3866], ["O", "8c", 0.009, 0.6616, 0.0666], ["O", "8c", 0.0911, 0.6107, 0.8452], ["O", "8c", 0.1197, 0.5964, 0.6617], ["O", "8c", 0.1831, 0.5566, 0.4588], ["O", "8c", 0.2133, 0.161, 0.2872]], "relaxed_in": "r²SCAN", "starting_structure": "a calculated one from the Materials Project"}, "ground_state": {"method": "r²SCAN", "program": "dft", "energy_above_hull_meV_per_atom": 0, "magnetic_order": "none"}, "notes_on_the_results": {"notes": ["Every transition is moved up by 1.21 eV, which makes the least direct gap 6.17 eV, as in HSE06. That is also its band gap, to within 0.02 eV.", "The transition across r²SCAN's least direct gap, at Γ, is weak: its Kane energy 2|p|²/m is 0.13 eV, as a mean over polarisations (0.40 along a, 0.00 along b and 0.00 along c). That is summed over the 2 transitions within about 0.03 eV of the lowest. The first transition at that point whose mean Kane energy is 1 eV or more lies 0.53 eV higher.", "Direct absorption that is under 1 per μm, but can still matter in a thick piece, begins at the least direct gap of 6.17 eV.", "Some polarisation reaches 1 per μm at 6.46 eV, and at 6.76 eV all of them do, a spread of 0.30 eV. By axis, it is first reached at 6.70 eV along a, 6.46 eV along b and 6.76 eV along c.", "Up to 13 eV, the mean ε₂, smoothed by 0.1 eV, has peaks of 2.1 at 8.4 eV and 2.9 at 11.0 eV."]}, "run_times": {"this_property": ["HSE06 single point with band energies (80 atoms, 8 k-points, bands at 5 k-points): 80 s on 32 vCPUs (Intel Xeon).", "r²SCAN single point with independent-particle optics (80 atoms, 18 k-points, 493 bands, k·p interpolation between the k-points): 83 s on 16 vCPUs (AMD EPYC).", "r²SCAN single point with independent-particle optics (80 atoms, 18 k-points, 1 k-point for the optics, 182 empty bands): 43 s on 16 vCPUs (AMD EPYC).", "Together these used 76 vCPU-minutes."]}}